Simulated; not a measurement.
{"material": "Al2CuMg", "structure_type": "space group Cmcm", "space_group": "Cmcm (63)", "method": "Plane-wave PAW DFT, on a perfect, fully ordered crystal. r²SCAN, PBEsol and RPBE each relaxed it at 0 K within its space group, and searched its primitive cell for a lower electronic or magnetic state. Each keeps its own lattice. The main method is r²SCAN, whose lattice and moments any further method takes, with no such search. Spin–orbit coupling is left out unless it's named. Each film or square line is a flawless single crystal at 295 K, with the bulk's bands, and with walls that are assumed to scatter every electron diffusely. Grain boundaries, liners, surface states and confinement are left out, so the narrowest widths only show that model's limit. It's solved in the relaxation-time approximation, in which each state takes the transport time of the nearest patch of the Fermi surface in the bulk's full Boltzmann solution for scattering by phonons. A mean is over 192 evenly spread orientations, as for long grains in series.", "lab_check": "This model passed its lab check on elemental metals' films. With diffuse faces the main method differed from 16 measured rises in resistivity of thin single-crystal films, of 6 elemental metals and nearly all from one laboratory, by 39% on average (12 too low), where our limit for passing is 50%, and gave about half of the one magnet's. It differed from 12 less certain values by a factor of 1.5 on average. An earlier study of this model missed a stricter limit on more films. Lines are unchecked. No compound has a firm check.", "conventional_cell_by_method": {"r²SCAN": {"a_A": 3.98, "b_A": 9.2258, "c_A": 7.0678}, "PBEsol": {"a_A": 3.9612, "b_A": 9.2223, "c_A": 7.0821}, "RPBE": {"a_A": 4.0483, "b_A": 9.3789, "c_A": 7.1884}}, "primitive_cell_in_r²SCAN": {"vectors_A": [[1.99, -4.6129, 0.0], [1.99, 4.6129, 0.0], [0.0, 0.0, 7.0678]], "fractional_sites": [["Mg", 0.9351, 0.0649, 0.25], ["Mg", 0.0649, 0.9351, 0.75], ["Al", 0.6455, 0.3545, 0.4446], ["Al", 0.6455, 0.3545, 0.0554], ["Al", 0.3545, 0.6455, 0.5554], ["Al", 0.3545, 0.6455, 0.9446], ["Cu", 0.2199, 0.7801, 0.25], ["Cu", 0.7801, 0.2199, 0.75]]}, "largest_difference_from_a_fuller_solution_on_the_Cartesian_axes_at_5_to_20_nm_percent": {"r²SCAN": 1.6, "PBEsol": 1.8, "RPBE": 1.6}, "widths_nm": [2, 3, 4, 5, 7, 10, 15, 20, 30, 50], "mean_resistivity_uohm_cm": {"r²SCAN": {"bulk": 6.48, "film": [32.3, 24.8, 20.8, 18.2, 15.2, 12.7, 10.7, 9.67, 8.58, 7.7], "line": [69.2, 48.7, 38.3, 32.1, 24.8, 19.4, 15.0, 12.8, 10.6, 8.89]}, "PBEsol": {"bulk": 5.97, "film": [31.2, 23.9, 19.9, 17.5, 14.5, 12.1, 10.1, 9.12, 8.05, 7.17], "line": [67.8, 47.6, 37.4, 31.2, 24.1, 18.7, 14.4, 12.2, 10.1, 8.35]}, "RPBE": {"bulk": 6.82, "film": [33.2, 25.5, 21.4, 18.8, 15.7, 13.2, 11.1, 10.1, 8.94, 8.04], "line": [70.7, 49.8, 39.2, 32.8, 25.5, 19.9, 15.5, 13.3, 11.0, 9.25]}}, "least_and_most_of_the_orientations_tried_in_r²SCAN_uohm_cm": {"film": {"5 nm": [10.5, 25.1], "10 nm": [8.32, 17.0], "20 nm": [6.91, 12.7]}, "line": {"5 nm": [19.5, 40.7], "10 nm": [12.9, 24.4], "20 nm": [9.09, 16.2]}}, "by_top_face_in_r²SCAN_uohm_cm": {"(001), with the current along [100]": {"film": {"5 nm": 17.9, "10 nm": 12.2, "20 nm": 8.95}, "line": {"5 nm": 27.7, "10 nm": 16.6, "20 nm": 10.9}}, "(001), with the current at right angles to [100]": {"film": {"5 nm": 20.9, "10 nm": 15.4, "20 nm": 12.1}, "line": {"5 nm": 35.5, "10 nm": 22.8, "20 nm": 15.8}}, "(100), with the current along [001]": {"film": {"5 nm": 10.9, "10 nm": 8.49, "20 nm": 7.06}, "line": {"5 nm": 20.1, "10 nm": 12.9, "20 nm": 9.09}}, "(100), with the current at right angles to [001]": {"film": {"5 nm": 19.7, "10 nm": 15.1, "20 nm": 12.1}, "line": {"5 nm": 35.5, "10 nm": 22.8, "20 nm": 15.8}}, "(010), with the current along [100]": {"film": {"5 nm": 10.5, "10 nm": 8.32, "20 nm": 7.05}, "line": {"5 nm": 27.6, "10 nm": 16.5, "20 nm": 10.9}}, "(010), with the current at right angles to [100]": {"film": {"5 nm": 11.3, "10 nm": 8.53, "20 nm": 6.91}, "line": {"5 nm": 20.1, "10 nm": 12.9, "20 nm": 9.1}}, "(110), with the current along [1-10]": {"film": {"5 nm": 24.7, "10 nm": 16.7, "20 nm": 12.4}, "line": {"5 nm": 39.9, "10 nm": 24.0, "20 nm": 15.9}}, "(110), with the current at right angles to [1-10]": {"film": {"5 nm": 12.0, "10 nm": 8.98, "20 nm": 7.24}, "line": {"5 nm": 20.3, "10 nm": 13.0, "20 nm": 9.18}}, "(101), with the current along [10-1]": {"film": {"5 nm": 19.1, "10 nm": 12.4, "20 nm": 8.76}, "line": {"5 nm": 25.9, "10 nm": 15.7, "20 nm": 10.4}}, "(101), with the current at right angles to [10-1]": {"film": {"5 nm": 23.3, "10 nm": 16.5, "20 nm": 12.7}, "line": {"5 nm": 35.9, "10 nm": 23.1, "20 nm": 16.0}}, "(011), with the current along [100]": {"film": {"5 nm": 18.1, "10 nm": 12.1, "20 nm": 8.75}, "line": {"5 nm": 28.1, "10 nm": 16.9, "20 nm": 11.1}}, "(011), with the current at right angles to [100]": {"film": {"5 nm": 23.6, "10 nm": 16.0, "20 nm": 11.7}, "line": {"5 nm": 38.9, "10 nm": 23.1, "20 nm": 15.0}}, "(111), with the current along [1-10]": {"film": {"5 nm": 24.3, "10 nm": 16.6, "20 nm": 12.4}, "line": {"5 nm": 39.9, "10 nm": 24.0, "20 nm": 15.9}}, "(111), with the current at right angles to [1-10]": {"film": {"5 nm": 18.0, "10 nm": 11.9, "20 nm": 8.61}, "line": {"5 nm": 27.1, "10 nm": 16.2, "20 nm": 10.7}}}, "mean_resistivity_of_a_10_nm_line": {"range_across_methods_as_percent_of_their_mean": 6.4, "over_copper's_in_the_same_functional": {"r²SCAN": 2.38, "PBEsol": 2.33, "RPBE": 2.29}}, "mean_resistivity_of_a_5_nm_line": {"range_across_methods_as_percent_of_their_mean": 5.1, "over_copper's_in_the_same_functional": {"r²SCAN": 2.21, "PBEsol": 2.17, "RPBE": 2.13}}, "run_times": ["r²SCAN relaxation of the crystal, with a search for lower electronic states, in the DFT code (8 atoms): 129 s on 32 vCPUs (AMD EPYC).", "PBEsol relaxation of the crystal, with a search for lower electronic states, in the DFT code (8 atoms): 93 s on 32 vCPUs (AMD EPYC).", "RPBE relaxation of the crystal, with a search for lower electronic states, in the DFT code (8 atoms): 78 s on 32 vCPUs (AMD EPYC).", "r²SCAN phonons and phonon-limited resistivity, in the DFT code (8 atoms): 1,421 s on 32 vCPUs (AMD EPYC).", "PBEsol phonons and phonon-limited resistivity, in the DFT code (8 atoms): 1,134 s on 32 vCPUs (AMD EPYC).", "RPBE phonons and phonon-limited resistivity, in the DFT code (8 atoms): 1,103 s on 32 vCPUs (AMD EPYC)."]}